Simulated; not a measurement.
{"formula": "Zr2Pt2In", "space_group": "P4/mbm", "property": "optical response and colour of a metal", "method": {"name": "r²SCAN", "program": "dft", "known_error": "In our tests on 21 metals, its reflectance near 633 nm missed the measured one by 4 percentage points in the median, but by 19 to 28 in copper, TiN and AuAl₂, and in an earlier test by 38 in VN."}, "notes": ["The spectrum is that of independent particles, without local fields or spin–orbit coupling. The free electrons' damping isn't calculated, but taken as 0.1 eV. The transitions between bands are smeared by 0.1 eV, and their lifetimes, which would smooth peaks and dips, are left out.", "A reflectance is a flat surface's at normal incidence, and the colour is that of its mirror reflection in daylight. They and ε are means over polarisations. The film is free-standing and has that mean ε, and the sunlight is AM1.5G. The sphere is far smaller than the wavelength, and a value for a range is a mean over photon energy.", "The lowest plasmon is taken as the first energy at which ε₁ rises through zero with an ε₂ under 2, or under 5 if that zero is sharp. The strongest peak of energy loss can lie far higher. Over 8 eV ε₁ often grazes zero, so the plasmon can be many eV wide, and another zero could have counted. Its energy hasn't been tested against measurement."], "caution": "The crystal's structure or ground state is in some doubt; see the notes after the results.", "values": {"unscreened_plasma_energy_of_free_electrons_eV": 4.23, "least_unscreened_plasma_energy_over_polarisations_eV": 2.75, "polarisation_of_plasmon_and_onset": "along c", "lowest_plasmon_eV": 13.53, "interband_onset_eV": null, "reflectance_percent": {"450 nm": 51, "550 nm": 53, "633 nm": 52, "650 nm": 52}, "permittivity_at_633_nm": {"ε1": 3.6, "ε2": 17}, "interband_ε2": {"0.5 eV": 37, "0.75 eV": 36, "1 eV": 43, "1.25 eV": 32, "1.5 eV": 25, "2 eV": 17, "3 eV": 16, "5 eV": 11}, "colour_CIELAB": {"L*": 77, "a*": -1, "b*": 2, "C*": 2}, "sunlight_absorbed_by_an_opaque_piece_percent": 42, "daylight_through_a_10_nm_film_percent": 22, "width_of_hyperbolic_range_eV": 0.0, "absorption_of_a_small_sphere_in_water_um2_per_um3": {"400 to 700 nm": 14, "700 to 1350 nm": 4.5}, "mean_interband_ε2_from_800_to_2500_nm": 36}, "structure": {"cell": {"a": 7.573, "c": 3.401}, "sites": [["Zr", "4g", 0.1686, 0.6686, 0], ["Pt", "4h", 0.3699, 0.8699, 0.5], ["In", "2b", 0, 0, 0.5]], "relaxed_in": "r²SCAN", "starting_structure": "a calculated one from the Alexandria database"}, "ground_state": {"method": "r²SCAN", "program": "dft", "energy_above_hull_meV_per_atom": 14, "magnetic_order": "none"}, "notes_on_the_results": {"notes": ["The free electrons' plasma energy is 4.23 eV (2.8 across c and 6.2 along c). The plasmon is given for light polarised along c, where the crystal conducts best. That polarisation's ε₁ first rises through zero at 2.42 eV, but with an ε₂ of 11 that is too damped to count as a plasmon. The lowest zero that is sharp, or has little loss, is the plasmon at 13.53 eV.", "For light polarised along c, the ε₂ of the transitions between bands is already over 1 at 0.3 eV, the lowest energy that is looked at, so no onset is given. A clear window, in which it stays under 1 just above the plasmon, is looked for only where the plasmon lies under 5 eV.", "At 633 nm, by axis, ε is 8.4 + 19i across c and −6.1 + 14i along c. Depending on the polarisation, it reflects 48% across c and 58% along c, a contrast of 10 points.", "The absorption of a small sphere of it in water has no strong, clear peak between 0.5 and 5 eV, but rises to 47 μm² per μm³ by 5 eV. The sphere's plasmon needs ε₁ near −3.5 and a small ε₂.", "From 0.37 eV to 2.41 eV, ε₁ is negative for one polarisation and positive for another, and that is the widest of several such stretches. But to count as hyperbolic it has to be larger in size than ε₂ in both, and no such range is 0.05 eV wide. Within that stretch it comes nearest at 0.52 eV, where ε is 29 + 45i across c and −119 + 59i along c.", "The remaining notes are on the crystal's structure and ground state.", "The crystal lies 14 meV per atom above another structure of this formula, one from our own calculations in space group P4_2/mnm."]}, "run_times": {"this_property": ["r²SCAN single point with independent-particle optics (10 atoms, 288 k-points, 144-point k-mesh for the optics, 173 bands, k·p interpolation between the k-points): 1.9 min on 4 vCPUs (AMD EPYC)."]}}